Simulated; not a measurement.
{"formula": "In3S4", "space_group": "Fd-3m", "property": "pair of antisites", "of": {"defect": "In and S on each other's sites", "charge": 0}, "method": {"name": "r²SCAN supercell, relaxed in a fixed cell", "program": "dft", "known_error": "It wasn't checked against measurement; in seven tests a larger cell changed it by up to 0.34 eV, and may change it by more where the two atoms aren't neighbours or leave their sites."}, "notes": ["An element's sites are numbered in the order in which the structure lists them.", "The remaining notes are on the crystal's structure and ground state.", "A real form can lie above another if it is made at high pressure or temperature. DFT can also misrank two forms, as r²SCAN puts rutile above anatase, and hcp Co above bcc."], "caution": "The crystal's structure or ground state is in some doubt; see the notes after the results.", "structure": {"origin_choice": 2, "cell": {"a": 11.052}, "sites": [["In", "8a", 0.125, 0.125, 0.125], ["In", "16d", 0.5, 0.5, 0.5], ["S", "32e", 0.2585, 0.2585, 0.2585]], "relaxed_in": "r²SCAN", "starting_structure": "a calculated one from the Materials Project"}, "values": {"energy_to_exchange_two_nearby_atoms_eV": null}, "ground_state": {"method": "r²SCAN", "program": "dft", "energy_above_hull_meV_per_atom": 74, "magnetic_order": "none"}, "notes_on_the_results": {"notes": ["Its energy isn't settled. The crystal itself has a lower form, into which the defect lets it relax. With both atoms back on their own sites, the supercell of 56 atoms relaxes to 10 meV per atom under the crystal, or 0.55 eV in all. There In has moved furthest, by 1.77 Å, and to within 0.1 Å the space group is R3m. In a metal, so small a gain may come from the sampling of k-points. In a supercell of 56 atoms that repeats every 11.1 Å, the calculation gave 0.99 eV for the exchange of In1–S (2.55 Å). The swap is set against the supercell relaxed without it, which lies 0.55 eV under the undistorted crystal. A lone swap's energy in this crystal may be very different, so nothing here counts as a value. A learned potential (PET-OMat) gave DFT its first guess.", "The remaining notes are on the crystal's structure and ground state.", "Another structure of this formula, one from Alexandria in space group R-3m, lies 17 meV per atom below the crystal."]}, "run_times": {"this_property": ["The learned potential PET-OMat, relaxations of a supercell with an antisite pair (56 atoms, 2 defect positions): 41 s on 16 vCPUs (Intel Xeon).", "r²SCAN relaxation in a fixed cell, 3 runs (56 atoms, 3×3×3 k-mesh): from 1.8 min (7 steps) to 2.4 min (19 steps) on 16 vCPUs (AMD EPYC), summing to 6.2 min.", "r²SCAN single point, 2 runs (14 atoms): 8 s (108 k-points) and 11 s (432 k-points) on 4 vCPUs.", "r²SCAN single point, 2 runs (56 atoms, 108 k-points): 2.0 to 2.3 min each on 16 vCPUs (AMD EPYC).", "Together these used 3.0 vCPU-hours.", "Its runs, timed or not, include those on the perfect crystal."]}}